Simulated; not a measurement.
{"formula": "SrAg3Rh4O12", "space_group": "Im-3", "property": "plasma frequency and Fermi velocity", "method": {"name": "r²SCAN", "program": "The DFT code and BoltzTraP2 26.3.1", "known_error": "In our tests on 28 metals, its plasma frequencies missed the measured ones by 13% in the median and were mostly too high, most of all in the magnets Fe and FeSn, at 1.7 and 2.6 times the measured."}, "notes": ["BoltzTraP2 interpolated the bands from 148 irreducible k-points. The sums over the Fermi surface are at 300 K, without spin–orbit coupling. The plasma frequency is Drude's, unscreened. All electrons are taken to have one mean free path λ, which isn't calculated. Correlations that make electrons heavier are left out.", "These are the figures of the magnetic order that is given, and can change much with that order.", "The remaining notes are on the crystal's structure and ground state.", "Without a U, r²SCAN can turn an insulating oxide or halide with moments into a metal.", "r²SCAN can give a metal moments that are too large, or that the real one lacks, and can choose the wrong order."], "caution": "The crystal's structure or ground state is in some doubt; see the notes after the results.", "values": {"plasma_frequency_eV": 1.11, "rms_fermi_velocity_1e5_m_per_s": 1.25, "resistivity_times_mean_free_path_1e-16_ohm_m2": 52.5, "spin_polarisation_of_current_percent": -59}, "structure": {"cell": {"a": 7.604}, "sites": [["Ag", "6b", 0, 0.5, 0.5], ["Sr", "2a", 0, 0, 0], ["Rh", "8c", 0.25, 0.25, 0.25], ["O", "24g", 0, 0.1779, 0.3001]], "relaxed_in": "r²SCAN", "starting_structure": "a calculated one from the Open Quantum Materials Database"}, "ground_state": {"method": "r²SCAN", "program": "dft", "energy_above_hull_meV_per_atom": 19, "magnetic_order": "ferromagnetic", "kind_of_order_is_decided_in_this_method": false}, "notes_on_the_results": {"notes": ["The mean plasma frequency is 0.50 eV for the majority spin and 0.99 eV for the minority spin, which add in squares. In these sums the two spins have 0.07 and 0.26 states per eV and atom, with root-mean-square velocities of 1.22 and 1.26 × 10⁵ m/s. With one relaxation time, the current's spin polarisation is 59%, in favour of the minority spin.", "The remaining notes are on the crystal's structure and ground state.", "The magnetic order is undecided, since the lowest states are too close to rank with confidence."]}, "run_times": {"this_property": ["r²SCAN single point with band energies, 5 runs (20 atoms, 8×8×8 k-mesh, spin-polarised): from 14 s (bands at 57 k-points) to 1.7 min (bands at 320 k-points) on 16 vCPUs, summing to 4.5 min.", "BoltzTraP2, band interpolation and Boltzmann transport, 3 runs (20 atoms, 16 bands): from 6 s (24 irreducible k-points) to 6 s (148 irreducible k-points) on 4 vCPUs (AMD EPYC), summing to 18 s.", "Together these used 73 vCPU-minutes."]}}